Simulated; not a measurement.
{"formula": "Ta2WSe2S4", "space_group": "P3m1", "property": "relaxed structure and formation energy", "method": {"name": "r²SCAN+rVV10", "program": "dft", "known_error": "On layered crystals in our tests, it missed measured formation enthalpies by 0.08 eV per atom and volumes by 1.9% on average. Its competing phases and elements may have used one too. Put on one zero, their energies agreed within 0.13 meV per atom in nine of ten, but about one magnetic run in fifty ended in another state."}, "notes": ["A learned potential took the relaxation's first steps, and DFT finished it. No distortion of lower symmetry was looked for, except any that an order of spins or orbitals brings, so the crystal may be unstable against one.", "The values with spin–orbit coupling rest on a further run, with no atom moved and the spins started along c. All the others leave it out.", "The hull is built from a list of measured and predicted phases of these elements, in the same method. Most of those were relaxed by a learned potential and then loosely by DFT, which in a few left the potential's cell as it was.", "In our tests the cohesive energies of 22 transition metals missed by 0.4 eV per atom on average, and a compound carries its elements' errors in proportion.", "The states at the Fermi level are averaged over about 0.1 eV.", "A label such as Ta1 counts that element's sites, in the structure's order.", "The formation energy is relative to bcc Ta, bcc W, trigonal Se and orthorhombic S₈.", "Our list of phases has no other structure of this formula, so none was compared."], "caution": "Some of these results are doubtful; see the notes after them.", "structure": {"cell": {"a": 3.317, "c": 19.406}, "sites": [["Ta", "1a", 0, 0, 0], ["Ta", "1b", "1/3", "2/3", 0.3176], ["W", "1a", 0, 0, 0.6449], ["Se", "1b", "1/3", "2/3", 0.5594], ["Se", "1b", "1/3", "2/3", 0.7304], ["S", "1a", 0, 0, 0.2374], ["S", "1a", 0, 0, 0.398], ["S", "1b", "1/3", "2/3", 0.0802], ["S", "1b", "1/3", "2/3", 0.9196]], "relaxed_in": "r²SCAN+rVV10", "before_relaxation": {"source": "a calculated one from the Alexandria database", "space_group": "P3m1", "cell": {"a": 3.336, "c": 21.158}, "sites": [["Ta", "1a", 0, 0, 0], ["Ta", "1b", "1/3", "2/3", 0.3219], ["W", "1a", 0, 0, 0.6492], ["Se", "1b", "1/3", "2/3", 0.5698], ["Se", "1b", "1/3", "2/3", 0.7285], ["S", "1a", 0, 0, 0.248], ["S", "1a", 0, 0, 0.3959], ["S", "1b", "1/3", "2/3", 0.0739], ["S", "1b", "1/3", "2/3", 0.926]]}}, "values": {"formation_energy_eV_per_atom": -1.003, "energy_above_hull_meV_per_atom": 21, "cohesive_energy_eV_per_atom": 5.76, "band_gap_eV": 0.0, "states_at_fermi_level_per_eV_per_atom": 0.43, "unenhanced_sommerfeld_coefficient_mJ_per_K2_per_mol_of_atoms": 1.01, "density_g_per_cm3": 7.47, "volume_Å3_per_atom": 20.54, "magnetic_order": "ferromagnetic", "kind_of_order_is_decided_in_this_method": false, "net_moment_μB_per_formula_unit": 1.29, "formation_energy_with_spin_orbit_eV_per_atom": -0.993, "band_gap_with_spin_orbit_eV": 0.0, "states_at_fermi_level_with_spin_orbit_per_eV_per_atom": 0.45, "dimensions_of_bonding": 2, "is_polar": true, "nearest_neighbours_Å": {"Ta–S": 2.47, "W–Se": 2.53}, "neighbours": {"Ta1 and Ta2": "6 S at 2.47 Å and 6 Ta at 3.32 Å [TaS₆ trigonal prism]", "W": "6 Se at 2.53 Å and 6 W at 3.32 Å [WSe₆ trigonal prism]", "Se1 and Se2": "3 W at 2.53 Å", "S1, S2, S3 and S4": "3 Ta at 2.47 Å"}, "lowest_mixture_of_other_formulas": [{"formula": "Ta27S50", "space_group": "P1", "share_of_atoms": 0.342, "formation_energy_eV_per_atom": -1.245, "structure_is_from": "the Materials Project"}, {"formula": "WS2", "space_group": "P6_3/mmc", "share_of_atoms": 0.333, "formation_energy_eV_per_atom": -0.916, "structure_is_from": "the Materials Project"}, {"formula": "TaSe2", "space_group": "P6_3/mmc", "share_of_atoms": 0.253, "formation_energy_eV_per_atom": -0.938, "structure_is_from": "the Materials Project"}, {"formula": "TaSe3", "space_group": "P2_1/m", "share_of_atoms": 0.071, "formation_energy_eV_per_atom": -0.762, "structure_is_from": "the Materials Project"}], "energy_above_that_mixture_meV_per_atom": 21}, "notes_on_the_results": {"notes": ["Through its 6 S, each Ta shares edges with 6 Ta. Through its 6 Se, W shares edges with 6 W.", "The strongest bonds, judged by their lengths, form layers, and the shortest contact between those is S–S at 3.60 Å.", "The magnetic order is undecided, since the lowest states are too close to rank with confidence. DFT often gives a metal weak moments that the real one lacks, so this one's may not be real."]}, "run_times": {"relaxation_and_ground_state": ["The learned potential PET-MAD, first guess at the structure, which DFT may not use (9 atoms): 15 s on 4 vCPUs (AMD EPYC).", "r²SCAN+rVV10 single point, 10 runs (9 atoms): from 12 s (225 k-points, light settings) to 29 s (216 k-points, spin-polarised, light settings) on 4 vCPUs (AMD EPYC), summing to 3.4 min.", "r²SCAN+rVV10 single point, 11 runs (spin-polarised, light settings): from 11 s (9 atoms, 288 k-points) to 68 s (18 atoms, 108 k-points) on 16 vCPUs (AMD EPYC), summing to 5.3 min.", "r²SCAN+rVV10 relaxation, 6 runs (spin-polarised): from 17 s (18 atoms, 121 k-points, 2 steps) to 70 s (18 atoms, 225 k-points, 5 steps) on 16 vCPUs, summing to 4.0 min.", "r²SCAN+rVV10 single point, with its SCF unconverged (36 atoms, 72 k-points, spin-polarised, light settings): 15 min on 16 vCPUs (AMD EPYC).", "r²SCAN+rVV10 single point (36 atoms, 72 k-points, spin-polarised, light settings): 13 min on 32 vCPUs (AMD EPYC).", "r²SCAN+rVV10 single point, 2 runs (36 atoms, 72 k-points, spin-polarised, light settings): 2.4 to 4.7 min each on 16 vCPUs (AMD EPYC).", "r²SCAN+rVV10 single point with band energies (9 atoms, 450 k-points, bands at 172 k-points, spin-polarised): 38 s on 16 vCPUs (AMD EPYC).", "r²SCAN+rVV10 single point with density of states (9 atoms, 144 k-points, 1,152-point k-mesh for the density of states, spin-polarised): 17 s on 16 vCPUs (AMD EPYC).", "r²SCAN+rVV10+SOC single point with density of states, 3 runs (9 atoms, 144 k-points, 1,152-point k-mesh for the density of states): 5.3 to 12 min each on 16 vCPUs (AMD EPYC), summing to 24 min.", "Together these used 22 vCPU-hours."]}}